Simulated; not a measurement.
{"formula": "C16H12Cl2O4", "space_group": "P-1", "property": "electric field gradients and quadrupole couplings", "method": {"name": "r²SCAN+rVV10", "program": "dft", "known_error": "In our tests on 74 crystals, 83 quadrupole couplings of various elements lay typically 10% from the measured ones, and within 25% four times in five, though small ones can be far off."}, "notes": ["The gradients are for atoms at rest. Vzz is the tensor's principal value of largest size. A coupling is the size of eQVzz/h, for the isotope's tabulated quadrupole moment Q (Stone, IAEA, INDC(NDS)-0833, 2021). A site's number counts its element's sites in the structure's order.", "Our tests had no ²H. Where water or a CH₃, NH₃ or NH₄ group turns, a measured coupling is an average, and can be far smaller.", "The remaining notes are on the crystal's structure and ground state.", "In a crystal of molecules, the gap in r²SCAN+rVV10 was typically 35 to 45% narrower than by G₀W₀ in our tests."], "caution": "Some of these results are doubtful; see the notes after them.", "structure": {"cell": {"a": 7.588, "b": 7.885, "c": 12.512, "alpha": 104.14, "beta": 99.01, "gamma": 91.58}, "sites": [["C", "2i", 0.0487, 0.1053, 0.3764], ["C", "2i", 0.0525, 0.2384, 0.4737], ["C", "2i", 0.1045, 0.7242, 0.483], ["C", "2i", 0.1106, 0.9888, 0.6779], ["C", "2i", 0.1465, 0.3165, 0.1682], ["C", "2i", 0.1735, 0.1468, 0.1122], ["C", "2i", 0.1828, 0.4561, 0.1232], ["C", "2i", 0.2263, 0.3346, 0.528], ["C", "2i", 0.2396, 0.1162, 0.0121], ["C", "2i", 0.2462, 0.4281, 0.0214], ["C", "2i", 0.2647, 0.8179, 0.5358], ["C", "2i", 0.2658, 0.9482, 0.6335], ["C", "2i", 0.2755, 0.2556, 0.9682], ["C", "2i", 0.2831, 0.5709, 0.9678], ["C", "2i", 0.3529, 0.6294, 0.8018], ["C", "2i", 0.3889, 0.5259, 0.6909], ["H", "2i", 0.1013, 0.622, 0.4072], ["H", "2i", 0.115, 0.0934, 0.7528], ["H", "2i", 0.0981, 0.3427, 0.2473], ["H", "2i", 0.1449, 0.0375, 0.1466], ["H", "2i", 0.1728, 0.0759, 0.3452], ["H", "2i", 0.2379, 0.7081, 0.7922], ["H", "2i", 0.2647, -0.0159, 0.9704], ["H", "2i", 0.3308, 0.2335, 0.8919], ["H", "2i", 0.3874, 0.7884, 0.5034], ["H", "2i", 0.4361, 0.6112, 0.643], ["H", "2i", 0.4692, 0.7164, 0.8472], ["H", "2i", 0.4886, 0.4312, 0.7009], ["O", "2i", 0.2222, 0.432, 0.6315], ["O", "2i", 0.2852, 0.7267, 0.0095], ["O", "2i", 0.3153, 0.5046, 0.8635], ["O", "2i", 0.3588, 0.326, 0.4843], ["Cl", "2i", 0.1447, 0.6629, 0.1998], ["Cl", "2i", 0.4665, 0.0628, 0.7028]], "relaxed_in": "r²SCAN+rVV10", "starting_structure": "a measured one from the Crystallography Open Database"}, "values": {"sites": {"C1": {"Vzz_1e21_V_per_m2": 3.31, "asymmetry": 0.04}, "C2": {"Vzz_1e21_V_per_m2": 2.03, "asymmetry": 0.71}, "C3": {"Vzz_1e21_V_per_m2": 3.39, "asymmetry": 0.08}, "C4": {"Vzz_1e21_V_per_m2": 2.48, "asymmetry": 0.26}, "C5": {"Vzz_1e21_V_per_m2": 2.45, "asymmetry": 0.36}, "C6": {"Vzz_1e21_V_per_m2": 3.51, "asymmetry": 0.11}, "C7": {"Vzz_1e21_V_per_m2": -3.47, "asymmetry": 0.57}, "C8": {"Vzz_1e21_V_per_m2": -3.39, "asymmetry": 0.9}, "C9": {"Vzz_1e21_V_per_m2": 3.28, "asymmetry": 0.12}, "C10": {"Vzz_1e21_V_per_m2": 1.54, "asymmetry": 0.79}, "C11": {"Vzz_1e21_V_per_m2": 2.85, "asymmetry": 0.37}, "C12": {"Vzz_1e21_V_per_m2": -3.75, "asymmetry": 0.48}, "C13": {"Vzz_1e21_V_per_m2": 3.5, "asymmetry": 0.29}, "C14": {"Vzz_1e21_V_per_m2": -3.22, "asymmetry": 0.87}, "C15": {"Vzz_1e21_V_per_m2": 4.68, "asymmetry": 0.16}, "C16": {"Vzz_1e21_V_per_m2": 4.81, "asymmetry": 0.21}, "H1": {"Vzz_1e21_V_per_m2": 2.89, "asymmetry": 0.05, "isotope": "2H", "quadrupole_coupling_size_MHz": 0.2, "highest_NQR_line_MHz": 0.152}, "H2": {"Vzz_1e21_V_per_m2": 2.86, "asymmetry": 0.08, "isotope": "2H", "quadrupole_coupling_size_MHz": 0.198, "highest_NQR_line_MHz": 0.152}, "H3": {"Vzz_1e21_V_per_m2": 2.87, "asymmetry": 0.07, "isotope": "2H", "quadrupole_coupling_size_MHz": 0.198, "highest_NQR_line_MHz": 0.152}, "H4": {"Vzz_1e21_V_per_m2": 2.88, "asymmetry": 0.04, "isotope": "2H", "quadrupole_coupling_size_MHz": 0.199, "highest_NQR_line_MHz": 0.151}, "H5": {"Vzz_1e21_V_per_m2": 2.82, "asymmetry": 0.04, "isotope": "2H", "quadrupole_coupling_size_MHz": 0.195, "highest_NQR_line_MHz": 0.149}, "H6": {"Vzz_1e21_V_per_m2": 2.67, "asymmetry": 0.08, "isotope": "2H", "quadrupole_coupling_size_MHz": 0.185, "highest_NQR_line_MHz": 0.142}, "H7": {"Vzz_1e21_V_per_m2": 2.81, "asymmetry": 0.05, "isotope": "2H", "quadrupole_coupling_size_MHz": 0.194, "highest_NQR_line_MHz": 0.148}, "H8": {"Vzz_1e21_V_per_m2": 2.84, "asymmetry": 0.05, "isotope": "2H", "quadrupole_coupling_size_MHz": 0.196, "highest_NQR_line_MHz": 0.15}, "H9": {"Vzz_1e21_V_per_m2": 2.76, "asymmetry": 0.07, "isotope": "2H", "quadrupole_coupling_size_MHz": 0.191, "highest_NQR_line_MHz": 0.146}, "H10": {"Vzz_1e21_V_per_m2": 2.64, "asymmetry": 0.08, "isotope": "2H", "quadrupole_coupling_size_MHz": 0.183, "highest_NQR_line_MHz": 0.141}, "H11": {"Vzz_1e21_V_per_m2": 2.66, "asymmetry": 0.07, "isotope": "2H", "quadrupole_coupling_size_MHz": 0.184, "highest_NQR_line_MHz": 0.141}, "H12": {"Vzz_1e21_V_per_m2": 2.67, "asymmetry": 0.08, "isotope": "2H", "quadrupole_coupling_size_MHz": 0.184, "highest_NQR_line_MHz": 0.142}, "O1": {"Vzz_1e21_V_per_m2": 15.5, "asymmetry": 0.39, "isotope": "17O", "quadrupole_coupling_size_MHz": 9.57, "highest_NQR_line_MHz": 2.79}, "O2": {"Vzz_1e21_V_per_m2": -15.2, "asymmetry": 0.05, "isotope": "17O", "quadrupole_coupling_size_MHz": 9.44, "highest_NQR_line_MHz": 2.83}, "O3": {"Vzz_1e21_V_per_m2": 15.8, "asymmetry": 0.37, "isotope": "17O", "quadrupole_coupling_size_MHz": 9.8, "highest_NQR_line_MHz": 2.87}, "O4": {"Vzz_1e21_V_per_m2": -14.9, "asymmetry": 0.01, "isotope": "17O", "quadrupole_coupling_size_MHz": 9.25, "highest_NQR_line_MHz": 2.77}, "Cl1": {"Vzz_1e21_V_per_m2": 36.0, "asymmetry": 0.22, "Vzz_axis": "towards a neighbouring C", "isotope": "35Cl", "quadrupole_coupling_size_MHz": 71.2, "highest_NQR_line_MHz": 35.9}, "Cl2": {"Vzz_1e21_V_per_m2": 34.6, "asymmetry": 0.16, "Vzz_axis": "towards a neighbouring C", "isotope": "35Cl", "quadrupole_coupling_size_MHz": 68.3, "highest_NQR_line_MHz": 34.3}}}, "ground_state": {"method": "r²SCAN+rVV10", "program": "dft", "energy_above_hull_meV_per_atom": 244, "magnetic_order": "none"}, "notes_on_the_results": {"notes": ["By Löwdin's projections, Cl1's p orbital along the axis of Vzz holds 1.27 electrons, and the two across it 1.93 each on average; Cl2's p orbital along the axis of Vzz holds 1.27 electrons, and the two across it 1.93 each on average. These counts move charge from anions to cations, so they compare only between sites with like neighbours, and to about 0.03 electron. In our tests such counts followed large changes of a gradient, but not always those of about 10%.", "Where the asymmetry is near 1, Vzz's sign and axis say little."]}, "run_times": {"this_property": ["r²SCAN+rVV10 single point with electric field gradients (68 atoms, 72 k-points): 60 s on 16 vCPUs (Intel Xeon).", "r²SCAN+rVV10 single point (68 atoms, 72 k-points): 80 s on 16 vCPUs (Intel Xeon).", "Together these used 37 vCPU-minutes."]}}